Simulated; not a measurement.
{"material": "an amorphous solid of 25.0% Ag, 25.0% Sb, 50.0% Te by atoms", "nominal_atomic_percent": {"Ag": 25.0, "Sb": 25.0, "Te": 50.0}, "how_its_cells_were_made": "The learned potential PET-MAD-S 1.6 cooled 6 melts of about 100 atoms (starting temperature 1000 to 1200 K) at 7.8 to 9.1 K/ps, under 1 GPa and with its pressure corrected to DFT's, to 45% of their starting temperature, and then to 300 K in a few ps. VASP, in r²SCAN+rVV10 without spin, then relaxed each glass's atoms and volume at 0 K. The melts were cooled under a load, which was chosen to bring six trial glasses near their measured densities. So fast a quench leaves more disorder than a real glass has, and the composition may really crystallise or unmix.", "cells": 6, "density": {"method": "The volume that VASP's r²SCAN+rVV10 gave after the learned potential's quench.", "known_error": "It was about 4% under the measured density in 32 chalcogenide glasses and films.", "g_per_cm3": 6.64}, "thermal_conductivity": {"method": "Calculated by the harmonic theory of Allen and Feldman, in r²SCAN+rVV10 without spin, by our plane-wave PAW DFT code. That relaxed each cell's atoms again at its volume, to 0.003 eV/Å, and found its force constants by perturbation theory, at 420 eV and Γ. They were interpolated to 4×4×4 wavevectors. The long-ranged forces of the Born charges are left out in every cell, and the levels there are smeared by 0.05 eV. A mode's diffusivity sums its couplings to the others by the heat flux, and we gave that sum's delta function a Gaussian's standard deviation of 0.27 to 0.28 meV, which is four spacings of the lower half of the modes. The modes have Bose–Einstein statistics, and the structure is frozen at every temperature. Anharmonicity, the long free paths of sound waves, any electrons' heat and a film's interfaces are left out.", "known_error": "It usually reads low, and it failed its check on changes. For about 35 chalcogenide glasses and films at room temperature, it gave a median of about 0.75 of the measured value, and 0.6 to 1.15 for eight in ten. Most bulk selenides read about 0.7, as did Ge₂Sb₂Te₅, the best-measured film, while one laboratory's films and two Te-rich glasses mostly read high. It followed the changes among bulk Ge–Ga–Se glasses, but among like tellurides it did worse than assuming none. Other temperatures are unchecked, and many such glasses soften or crystallise below 600 K.", "numerical_tests": "In tests on about ten chalcogenide cells, another k-point moved the value at 300 K by up to 4%, and the recommended 500 eV by about 1% at most. Leaving out the Born charges' forces lowered it by 2 to 6%. VASP's force constants, with our own sum, gave 7% more in one cell. Twice the atoms moved GeSe₂'s by −1 ± 3%.", "cautions": ["Some of these results are doubtful; see the notes after them."], "at_300_k_w_per_m_k": 0.176, "its_standard_error_over_the_cells": 0.004, "by_cell_at_300_k_w_per_m_k": {"1": 0.169, "2": 0.185, "3": 0.161, "4": 0.186, "5": 0.177, "6": 0.176}, "thermal_diffusivity_at_300_k_mm2_per_s": 0.131, "by_temperature_w_per_m_k": {"100 K": 0.164, "150 K": 0.171, "200 K": 0.174, "250 K": 0.175, "300 K": 0.176, "400 K": 0.177, "500 K": 0.177, "600 K": 0.177}, "notes_on_the_results": {"cautions": ["In cells 1, 2 and 3, some interpolated modes away from Γ are imaginary, and are left out.", "Cell 3: Its response to a field was very uneven, or off by over 10% by the program's estimate, so it was run again without the field."]}}, "minimum_thermal_conductivity": {"method": "Cahill and Pohl's formula, for comparison, with the speeds of sound from Voigt's averages of VASP's r²SCAN+rVV10 elastic constants. For those a learned potential proposed how the ions follow a strain.", "known_error": "It reads high. For about 35 chalcogenides, the value at 300 K was a median 1.3 times the measured one, and 1.1 to 2.1 for eight in ten. Such cells' Young's moduli average about 14% under the measured ones, so the speeds are probably a little low.", "longitudinal_and_transverse_speeds_km_per_s": [2.57, 1.34], "at_300_k_w_per_m_k": 0.3, "at_high_temperature_w_per_m_k": 0.3}, "thermodynamics": {"method": "Our harmonic sums over the same r²SCAN+rVV10 modes of our DFT code, at constant volume.", "known_error": "They weren't checked against measurements. They leave out anharmonicity, expansion, the glass transition and the configurational entropy.", "heat_capacity_j_per_g_k": {"100 K": 0.176, "150 K": 0.191, "200 K": 0.197, "250 K": 0.2, "300 K": 0.202, "400 K": 0.203, "500 K": 0.204, "600 K": 0.205}, "vibrational_entropy_at_300_k_j_per_k_and_mole_of_atoms": 50.7, "zero_point_energy_mev_per_atom": 16.5}, "vibrations": {"method": "Our sums over the same harmonic r²SCAN+rVV10 modes and Allen–Feldman diffusivities of our DFT code, with the cells pooled. A participation ratio is 1 where all atoms share a mode's energy equally.", "known_error": "They weren't checked against measurements. In four cells of various glasses, VASP's wavenumbers agreed within about 5 cm⁻¹ (root mean square). So small a cell describes the lowest band poorly, and overstates a localised mode's participation ratio.", "columns": ["per cent of the modes", "their mean diffusivity in mm²/s", "per cent of the conductivity at 300 K", "their mean participation ratio at Γ"], "by_wavenumber_per_cm": {"0 to 20": [3.5, 0.393, 10.7, 0.32], "20 to 40": [14.3, 0.235, 26.1, 0.46], "40 to 60": [16.4, 0.191, 24.3, 0.52], "60 to 80": [13.3, 0.149, 15.3, 0.47], "80 to 100": [11.1, 0.102, 8.6, 0.36], "100 to 120": [10.6, 0.069, 5.6, 0.29], "120 to 140": [11.2, 0.056, 4.7, 0.29], "140 to 160": [12.8, 0.042, 4.0, 0.25], "160 to 180": [6.5, 0.017, 0.8, 0.12], "180 to 200": [0.3, 0.001, 0.0, 0.03]}}, "run_times": ["r²SCAN+rVV10 relaxation, perturbation theory and Allen–Feldman sums in our DFT code, 6 runs (100 atoms): 3,906 to 4,380 s each on 16 vCPUs (AMD EPYC).", "r²SCAN+rVV10 relaxation, perturbation theory with a field and Allen–Feldman sums in our DFT code (100 atoms): 4,670 s on 16 vCPUs (AMD EPYC)."]}